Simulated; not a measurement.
{"material": "LaC2", "space_group": "I4/mmm (139)", "method": "Plane-wave PAW DFT in our DFT code, on a perfect, fully ordered crystal, which may really be disordered, or stable only at another pressure or temperature. The main method, r²SCAN, relaxed it at 0 K within its space group, and searched its primitive cell for a lower electronic or magnetic state. Its Fermi surface is in r²SCAN, PBEsol, LAK (the meta-GGA of Lebeda, Aschebrock and Kümmel), HSE06 and r²SCAN with spin–orbit coupling, all from that structure and any moments, with no further search. Spin–orbit coupling is left out unless it's named. The interpolated bands were cut into sheets at a row of energies, for a thermal mean at 295 K, and Chambers's formula was summed over the electrons' semiclassical orbits on them, without magnetic breakdown. Except in any section on phonons, the scattering isn't calculated. Every state is assumed to have either the same mean free path λ or the same relaxation time, whose size then cancels from the weak-field Hall coefficient. In PBEsol, LAK and HSE06 the sheets are the program's coarser ones, since the run with the usual ones failed. The Hall tensors for assumed scattering in PBEsol, LAK and HSE06, at 295 K, and any bands' parts of them, come instead from further runs, in which our own code summed the weak-field limit of Chambers's formula over the sheets' triangles, with no orbits. Those sheets were cut at the usual accuracy, though in PBEsol, LAK and HSE06 without the program's optional refinement.", "definitions": "The Hall tensor R is that of E = (R B) × J, and is negative for electrons. Its mean is a third of its trace. The Hall density is 1/|eR|, from that mean, and counts the carriers only for a single round pocket. ρλ is the resistivity times an equal path, and its mean is that of the mean conductivity. The Hall mobility is the size of the mean R over the mean resistivity, so in an anisotropic metal it mixes directions. It's left out where the anisotropy is extreme, or puts it above the mobility for every choice of axes. The ballistic conductance is per area of the named plane. x lies along a, y in the plane of a and b, and z at right angles to both.", "tests": "Our tests, as shares of a Hall tensor's largest component (or of 0.5e-10 m³/C, if that is more), for assumed scattering: in the main method, finer meshes and sheets moved about 4,000 metals' tensors at 0 K by a median 0.3%, about one in 100 by over 10%, and the worst by 56%. Our own sum over the triangles stands in for the orbits where the usual sheets failed, where ρλ differs over tenfold between directions, or where the tensors at 0 and 295 K lie very far apart. In PBEsol, VASP with BoltzTraP2 repeated 131 cells of up to 8 atoms within a median 2.5% for equal paths and 5% for equal times, though a tenth were over about 20% off, and the worst 73%. The finer settings moved the mean transverse magnetoresistance at 100 T nm by a median 0.3% of itself and up to 20%, where it's over 0.001%. HSE06's k-mesh is twice as coarse as the others', and neither it nor the phonons' meshes were tested.", "lab_check": "Our Hall coefficients missed their lab check, which was fixed beforehand for equal paths. In 15 nonmagnetic compounds at room temperature, two of them silicides and none an aluminide, the main method's differed from the measured ones by a median 59%, with one sign wrong, and 5 of 14 elements' signs were wrong too. For equal times the compounds' differed by 57%, with no sign wrong. With the phonons' own scattering they differed by 39%, with no sign wrong, in the 14 that gave a value. Most of the measurements are of films or were read off figures, and three doubtful ones were left out. Other studies of three of our worst misses, which we looked for only afterwards, differ from those used by up to tenfold and lie nearer to ours, so these figures may overstate our errors up to twofold.", "with_the_phonons'_scattering": {"method": "The linearised Boltzmann equation was solved at 295 K, at each functional's own 0 K lattice and without spin–orbit coupling, with harmonic phonons and their couplings from density-functional perturbation theory. It leaves out thermal expansion, anharmonicity, defects and all other scattering. The mean free path is ρλ over the resistivity, averaged over three axes.", "by_method": {"r²SCAN": {"Hall_coefficient_1e-10_m3_C": {"field along a": -3.2, "field along c": -2.51, "mean": -2.97}, "resistivity_uohm_cm": {"along a": 19.7, "along c": 11.4, "mean": 15.8}, "mean_free_path_nm": 7.88, "Hall_mobility_cm2_V_s": 19.0, "cell_lengths_A": [3.954, 3.954, 6.576]}, "PBEsol": {"Hall_coefficient_1e-10_m3_C": {"field along a": -3.09, "field along c": -2.35, "mean": -2.85}, "resistivity_uohm_cm": {"along a": 17.6, "along c": 10.8, "mean": 14.5}, "mean_free_path_nm": 8.29, "Hall_mobility_cm2_V_s": 20.0, "cell_lengths_A": [3.892, 3.892, 6.53]}, "RPBE": {"Hall_coefficient_1e-10_m3_C": {"field along a": -3.27, "field along c": -2.59, "mean": -3.04}, "resistivity_uohm_cm": {"along a": 24.1, "along c": 13.5, "mean": 19.1}, "mean_free_path_nm": 6.65, "Hall_mobility_cm2_V_s": 16.0, "cell_lengths_A": [3.993, 3.993, 6.607]}}, "the_resistivity's_lab_check": "This method missed its lab check. At room temperature the main method differed from the measured phonon-limited resistivities of 10 compounds by a factor of 1.6 on average (7 too low). Studies of one compound can differ by 70%. It differed from 16 less certain values, most of which include defects' resistance, by a factor of 1.9 on average (15 too low)."}, "Hall_coefficient_at_295_K_for_assumed_scattering_1e-10_m3_C": {"r²SCAN": {"equal_mean_free_paths": {"field along a": -2.71, "field along c": -2.8, "mean": -2.74}, "equal_relaxation_times": {"field along a": -3.08, "field along c": -2.34, "mean": -2.83}}, "PBEsol": {"equal_mean_free_paths": {"field along a": -2.6, "field along c": -2.83, "mean": -2.67}, "equal_relaxation_times": {"field along a": -3.03, "field along c": -2.47, "mean": -2.84}}, "LAK": {"equal_mean_free_paths": {"field along a": -2.71, "field along c": -2.8, "mean": -2.73}, "equal_relaxation_times": {"field along a": -3.07, "field along c": -2.29, "mean": -2.81}}, "HSE06": {"equal_mean_free_paths": {"field along a": -2.67, "field along c": -2.81, "mean": -2.72}, "equal_relaxation_times": {"field along a": -3.06, "field along c": -2.31, "mean": -2.81}}, "r²SCAN with spin–orbit coupling": {"equal_mean_free_paths": {"field along a": -2.68, "field along c": -2.8, "mean": -2.72}, "equal_relaxation_times": {"field along a": -3.06, "field along c": -2.34, "mean": -2.82}}}, "its_mean_for_equal_paths": {"sign": "All 5 methods with a value have it negative, though they share that assumption.", "range_across_methods_1e-10_m3_C": 0.07, "as_percent_of_their_mean_size": 2.6}, "from_that_mean": {"r²SCAN": {"sign": "as of electrons", "Hall_density_1e22_per_cm3": 2.28, "Hall_density_per_atom": 0.391, "Hall_mobility_for_each_nm_of_path_cm2_V_s": 2.17}, "PBEsol": {"sign": "as of electrons", "Hall_density_1e22_per_cm3": 2.34, "Hall_density_per_atom": 0.4, "Hall_mobility_for_each_nm_of_path_cm2_V_s": 2.14}, "LAK": {"sign": "as of electrons", "Hall_density_1e22_per_cm3": 2.28, "Hall_density_per_atom": 0.391, "Hall_mobility_for_each_nm_of_path_cm2_V_s": 2.17}, "HSE06": {"sign": "as of electrons", "Hall_density_1e22_per_cm3": 2.3, "Hall_density_per_atom": 0.393, "Hall_mobility_for_each_nm_of_path_cm2_V_s": 2.16}, "r²SCAN with spin–orbit coupling": {"sign": "as of electrons", "Hall_density_1e22_per_cm3": 2.29, "Hall_density_per_atom": 0.393, "Hall_mobility_for_each_nm_of_path_cm2_V_s": 2.15}}, "by_band_in_r²SCAN_for_equal_paths": {"about": "The bands near the Fermi level, upwards in energy, but for those with next to no part. Two that a screw axis sticks together on a face of the zone count as one.", "bands": [{"percent_of_the_conductivity": 91.6, "part_of_the_mean_Hall_coefficient_1e-10_m3_C": -1.71}, {"percent_of_the_conductivity": 8.4, "part_of_the_mean_Hall_coefficient_1e-10_m3_C": -1.02}]}, "magnetoresistance": {"about": "The rise of the resistivity in a field, in % and to no finer than 0.001, for equal paths. It depends only on the field times the path. A mean is over fields and currents along x, y and z. These values have no lab check.", "transverse_mean": {"r²SCAN": {"100 T nm": 0.9, "1000 T nm": 15.0}, "PBEsol": {"100 T nm": 0.88, "1000 T nm": 15.0}, "LAK": {"100 T nm": 0.88, "1000 T nm": 15.0}, "HSE06": {"100 T nm": 0.9, "1000 T nm": 15.0}, "r²SCAN with spin–orbit coupling": {"100 T nm": 0.88, "1000 T nm": 15.0}}, "longitudinal_mean": {"r²SCAN": {"100 T nm": 0.15, "1000 T nm": 3.3}, "PBEsol": {"100 T nm": 0.15, "1000 T nm": 3.1}, "LAK": {"100 T nm": 0.15, "1000 T nm": 3.3}, "HSE06": {"100 T nm": 0.16, "1000 T nm": 3.4}, "r²SCAN with spin–orbit coupling": {"100 T nm": 0.15, "1000 T nm": 3.3}}, "in_r²SCAN_at_100_T_nm": {"field along x": {"current along x": 0.14, "current along y": 0.62, "current along z": 1.7}, "field along y": {"current along x": 0.62, "current along y": 0.14, "current along z": 1.7}, "field along z": {"current along x": 0.39, "current along y": 0.39, "current along z": 0.17}}}, "Fermi_surface": {"r²SCAN": {"rho_lambda_1e-16_ohm_m2": {"along a": 14.9, "along c": 9.66, "mean": 12.6}, "mean_speed_1e5_m_s": 8.5, "ballistic_conductance_1e15_S_m2": {"(001)": 0.698, "(100)": 0.552, "(110)": 0.517, "(101)": 0.594, "(111)": 0.549}}, "PBEsol": {"rho_lambda_1e-16_ohm_m2": {"along a": 14.4, "along c": 9.81, "mean": 12.5}, "mean_speed_1e5_m_s": 8.03, "ballistic_conductance_1e15_S_m2": {"(001)": 0.694, "(100)": 0.565, "(110)": 0.531, "(101)": 0.602, "(111)": 0.56}}, "LAK": {"rho_lambda_1e-16_ohm_m2": {"along a": 15.0, "along c": 9.6, "mean": 12.6}, "mean_speed_1e5_m_s": 8.55, "ballistic_conductance_1e15_S_m2": {"(001)": 0.7, "(100)": 0.551, "(110)": 0.515, "(101)": 0.594, "(111)": 0.548}}, "HSE06": {"rho_lambda_1e-16_ohm_m2": {"along a": 14.7, "along c": 9.73, "mean": 12.6}, "mean_speed_1e5_m_s": 10.1, "ballistic_conductance_1e15_S_m2": {"(001)": 0.697, "(100)": 0.558, "(110)": 0.524, "(101)": 0.597, "(111)": 0.553}}, "r²SCAN with spin–orbit coupling": {"rho_lambda_1e-16_ohm_m2": {"along a": 15.0, "along c": 9.69, "mean": 12.7}, "mean_speed_1e5_m_s": 8.51, "ballistic_conductance_1e15_S_m2": {"(001)": 0.696, "(100)": 0.551, "(110)": 0.515, "(101)": 0.593, "(111)": 0.548}}}, "at_0_K": {"Hall_coefficient_1e-10_m3_C": {"r²SCAN": {"equal_mean_free_paths": {"field along a": -2.71, "field along c": -2.8, "mean": -2.74}, "equal_relaxation_times": {"field along a": -3.07, "field along c": -2.34, "mean": -2.83}}}, "largest_change_of_a_component_with_finer_meshes_and_sheets_in_r²SCAN": {"equal_mean_free_paths": {"1e-10_m3_C": 0.017, "percent_of_the_largest_component": 0.6}, "equal_relaxation_times": {"1e-10_m3_C": 0.006, "percent_of_the_largest_component": 0.2}}}, "copper_calculated_likewise": {"Hall_coefficient_at_295_K_1e-10_m3_C": {"with_the_phonons'_scattering": {"r²SCAN": -0.399, "PBEsol": -0.389, "RPBE": -0.477}, "equal_mean_free_paths": {"r²SCAN": -0.357, "PBEsol": -0.358, "LAK": -0.35, "HSE06": -0.375}, "equal_relaxation_times": {"r²SCAN": -0.452, "PBEsol": -0.453, "LAK": -0.444, "HSE06": -0.472}}, "transverse_magnetoresistance_at_100_T_nm_percent": {"r²SCAN": 0.027, "PBEsol": 0.027, "LAK": 0.027, "HSE06": 0.028}}, "structure_in_r²SCAN": {"conventional_cell": {"lengths_A": [3.9544, 3.9544, 6.5764], "angles_deg": [90.0, 90.0, 90.0]}, "primitive_vectors_A": [[-1.9772, 1.9772, 3.2882], [1.9772, -1.9772, 3.2882], [1.9772, 1.9772, -3.2882]], "fractional_sites": [["La", 0.0, 0.0, 0.0], ["C", 0.4022, 0.4022, 0.0], ["C", 0.5978, 0.5978, 0.0]]}, "run_times": ["r²SCAN relaxation of the crystal, with a search for lower electronic states, in our DFT code (3 atoms): 78 s on 32 vCPUs (AMD EPYC).", "r²SCAN Fermi sheets at 295 K, with their orbits in a magnetic field, in our DFT code (3 atoms): 218 s on 16 vCPUs (AMD EPYC).", "r²SCAN Fermi sheets at 0 K, with their orbits in a magnetic field, in our DFT code, 2 runs (3 atoms): 43 to 83 s each on 16 vCPUs (AMD EPYC 9755, Intel Xeon).", "Fermi sheets and their orbits in our DFT code, with no result as it ran out of memory, 3 runs: 193 to 368 s each on 16 vCPUs (Intel Xeon).", "PBEsol Fermi sheets at 295 K, with their orbits in a magnetic field, in our DFT code (3 atoms): 50 s on 16 vCPUs (Intel Xeon).", "LAK Fermi sheets at 295 K, with their orbits in a magnetic field, in our DFT code (3 atoms): 64 s on 16 vCPUs (Intel Xeon).", "HSE06 Fermi sheets at 295 K, with their orbits in a magnetic field, in our DFT code (3 atoms): 34 s on 16 vCPUs (Intel Xeon).", "r²SCAN with spin–orbit coupling Fermi sheets at 295 K, with their orbits in a magnetic field, in our DFT code (3 atoms): 111 s on 16 vCPUs (AMD EPYC).", "r²SCAN phonons and their Hall coefficient, in our DFT code (3 atoms): 422 s on 32 vCPUs (AMD EPYC).", "PBEsol relaxation of the crystal, with a search for lower electronic states, in our DFT code (3 atoms): 140 s on 32 vCPUs (Intel Xeon).", "PBEsol phonons and their Hall coefficient, in our DFT code (3 atoms): 180 s on 32 vCPUs (AMD EPYC).", "RPBE relaxation of the crystal, with a search for lower electronic states, in our DFT code (3 atoms): 146 s on 32 vCPUs (Intel Xeon).", "RPBE phonons and their Hall coefficient, in our DFT code (3 atoms): 360 s on 32 vCPUs (Intel Xeon).", "PBEsol Fermi sheets at 295 K, for the sum over their triangles, in our DFT code (3 atoms): 15 s on 16 vCPUs (AMD EPYC).", "LAK Fermi sheets at 295 K, for the sum over their triangles, in our DFT code (3 atoms): 69 s on 16 vCPUs (AMD EPYC).", "HSE06 Fermi sheets at 295 K, for the sum over their triangles, in our DFT code (3 atoms): 25 s on 16 vCPUs (AMD EPYC)."]}